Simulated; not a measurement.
{"material": "amorphous Ge₄₀Si₂₃S₃₇", "family": "infrared chalcogenide glasses", "design": {"base": "Ge", "second": "S", "second_percent": 37, "third": "Si", "third_percent": 23, "fourth": null, "fourth_percent": 0}, "nominal_atomic_percent": {"Ge": 40.0, "S": 37.0, "Si": 23.0}, "method": "One cell of this glass, which learned potentials quenched from the melt and DFT then relaxed. One cell's values scatter about the glass's. The melts were cooled under a load, which was chosen to bring six trial glasses near their measured densities. So fast a quench leaves more disorder than a real glass has, and the composition may really crystallise or unmix. VASP then calculated the cells in r²SCAN+rVV10 at one k-point, without spin. A cell counts as relaxed if no force is over 0.15 eV/Å. A learned potential proposes how the ions follow a strain or a field, and directions in which it slides are pinned. That can leave one cell's modulus a fifth too high. The moduli are Voigt's averages, an upper bound. Neighbours are counted within 0.4 Å of the sum of their covalent radii but not across four-membered rings, and their means are over the atoms. The mean bond length averages each kind of bond's median. The formation energy is from the elements' crystals and molecules, whose runs had their own cutoff and k-meshes, with no correction. The electrons' responses are plain r²SCAN's. The spectrum is of independent electrons on a finer mesh, with the empty bands raised by HSE06's shift. Tauc's line is fitted where α is 100,000 to 400,000 per cm. The index is at 1550 nm, from that spectrum alone. The index leaves out the defects' absorption, below the Tauc gap or under 0.25 eV in r²SCAN. A nearly gapless cell's index can be a fifth from the others'.", "check_against_measurements": {"summary": "Against measurements on chalcogenide films and glasses, this method's mean error, and its root-mean-square error in a change, were: density 3% low and 4% (32 cases, and 1 with no value); Young's modulus 14% low and 20% (32 cases); index 7% high and 11% (18 cases); dielectric constant κ 4% high and 24% (8 cases, and 2 with no value); Tauc gap 22% low and 29% (27 cases). Over amorphous materials of all sorts, they were 1% high and 2% for 50 bond lengths, and 1% high and 13% for 53 coordination numbers. Between like materials the Tauc gap did no better than predicting no change. There were too few cases to judge dielectric constant κ. No formation energy or thermal conductivity was compared.", "properties": {"density": {"bar": "met", "least_change_taken_as_resolved": "10%"}, "Young's modulus": {"bar": "missed, with an error in a change of 20%, against a bar of 13% and 44% for predicting no change", "least_change_taken_as_resolved": "22%"}, "refractive index": {"bar": "missed, with an error in a change of 11%, against a bar of 3.5% and 22% for predicting no change", "least_change_taken_as_resolved": "13%"}, "mean bond length": {"bar": "missed, with an error in a change of 2.7% among films, against a bar of 2% and 22% for predicting no change", "least_change_taken_as_resolved": "4%"}, "mean coordination number": {"bar": "missed, with an error in a change of 13% (15% among films), against a bar of 10% and 69% for predicting no change", "least_change_taken_as_resolved": "17%"}}, "failed": {"Tauc gap, between like materials": "an error in a change of 29%, against a bar of 9% and 24% for predicting no change"}}, "atoms_in_the_cell": {"Ge": 40, "S": 37, "Si": 23}, "density_g_per_cm3": 3.256, "youngs_modulus_gpa": 50.853, "mean_coordination": 3.28, "mean_bond_length_angstrom": 2.33, "formation_energy_ev_per_atom": -0.189, "static_dielectric_constant": 10.754, "refractive_index": 3.016, "tauc_gap_ev": 1.258, "bulk_modulus_gpa": 33.162, "shear_modulus_gpa": 20.432, "electronic_dielectric_constant": 8.322, "hse06_gap_between_levels_at_gamma_ev": 1.117, "failures": [], "structure_from_the_learned_potential": {"cubic_cell_side_angstrom": 13.436, "positions_angstrom": {"Ge": [[5.84, 2.896, 11.572], [9.013, 12.263, 10.622], [1.276, 0.312, 5.77], [11.145, 2.052, 6.281], [10.966, 13.349, 9.648], [9.708, 3.004, 4.531], [4.043, 4.025, 10.168], [6.954, 6.061, 10.922], [4.719, 4.38, 7.727], [7.193, 9.544, 8.255], [6.855, 3.323, 6.866], [0.373, 11.112, 8.877], [9.224, 10.068, 9.412], [12.945, 3.538, 7.033], [2.29, 7.462, 7.17], [12.26, 13.313, 5.909], [11.029, 3.802, 2.527], [6.289, 12.475, 13.013], [8.665, 13.348, 12.938], [2.345, 2.221, 9.535], [10.447, 2.039, 8.617], [1.632, 2.306, 7.174], [8.044, 2.283, 8.755], [3.831, 11.689, 8.549], [4.605, 8.071, 10.826], [7.148, 13.424, 9.367], [1.996, 10.309, 12.171], [0.511, 5.781, 7.072], [4.819, 12.357, 1.635], [1.143, 7.009, 10.603], [1.131, 12.291, 10.958], [5.463, 0.444, 11.167], [6.198, 7.543, 9.103], [11.431, 12.617, 3.585], [1.31, 8.804, 8.95], [2.617, 0.479, 3.498], [3.217, 9.793, 10.018], [4.662, 6.814, 7.35], [1.88, 11.78, 7.055], [3.221, 13.434, 10.192]], "S": [[3.782, 2.316, 0.642], [5.093, 6.117, 3.918], [1.13, 13.008, 1.809], [0.82, 8.726, 0.01], [1.073, 7.517, 3.619], [10.538, 6.449, 9.498], [0.421, 2.962, 0.473], [6.207, 11.49, 5.8], [6.685, 10.333, 12.317], [11.502, 9.125, 11.685], [2.354, 5.509, 1.425], [0.575, 5.264, 9.322], [12.322, 7.246, 6.446], [6.305, 1.604, 5.456], [11.917, 1.472, 2.839], [11.975, 5.804, 12.793], [11.227, 7.967, 3.295], [1.977, 2.728, 3.552], [3.919, 9.235, 4.453], [9.565, 3.704, 11.918], [3.579, 10.366, 0.421], [8.332, 6.747, 2.457], [11.867, 0.414, 13.117], [9.464, 11.772, 1.08], [5.308, 7.45, 0.866], [6.864, 3.902, 1.727], [8.452, 7.379, 12.056], [6.41, 10.892, 2.587], [0.936, 10.475, 5.393], [8.918, 6.489, 5.96], [10.505, 10.304, 7.563], [7.195, 0.813, 2.249], [0.211, 2.36, 10.663], [3.158, 3.701, 6.287], [8.803, 9.586, 4.628], [12.712, 4.722, 3.955], [9.043, 12.781, 4.397]], "Si": [[9.296, 7.581, 4.146], [7.843, 3.814, 10.606], [13.242, 1.071, 1.212], [11.804, 11.953, 7.917], [11.052, 4.971, 10.982], [5.243, 3.845, 0.27], [12.627, 6.798, 4.382], [12.749, 0.37, 11.189], [8.023, 1.319, 4.198], [6.967, 5.34, 3.321], [1.995, 8.664, 5.16], [7.038, 9.472, 5.846], [12.208, 3.58, 9.413], [6.127, 11.671, 7.957], [5.086, 9.07, 12.905], [2.197, 3.388, 1.587], [3.331, 6.137, 11.295], [9.881, 8.123, 10.684], [8.135, 4.598, 5.246], [4.03, 5.857, 0.104], [5.336, 7.83, 5.26], [8.006, 12.266, 2.49], [12.932, 7.626, 12.149]]}}, "structure_relaxed_by_dft": {"cubic_cell_side_angstrom": 13.418, "positions_angstrom": {"Ge": [[5.733, 2.951, 11.582], [8.973, 12.307, 10.677], [1.277, 0.315, 5.752], [11.146, 2.017, 6.292], [10.964, 13.319, 9.667], [9.677, 2.927, 4.534], [3.967, 4.011, 10.13], [7.803, 6.106, 10.136], [4.701, 4.343, 7.723], [7.184, 9.596, 8.189], [6.846, 3.348, 6.855], [0.399, 11.09, 8.855], [9.163, 10.138, 9.416], [12.93, 3.544, 7.02], [2.291, 7.452, 7.161], [12.249, 13.252, 5.916], [10.977, 3.673, 2.499], [6.27, 12.474, 13.04], [8.605, 13.411, 12.952], [2.303, 2.193, 9.514], [10.444, 2.027, 8.629], [1.627, 2.303, 7.158], [8.053, 2.286, 8.719], [3.874, 11.728, 8.559], [4.637, 7.991, 10.879], [7.157, 0.024, 9.355], [2.051, 10.305, 12.175], [0.485, 5.799, 7.05], [4.771, 12.247, 1.66], [1.181, 7.032, 10.601], [1.123, 12.268, 10.99], [5.464, 0.469, 11.16], [6.14, 7.635, 9.066], [11.442, 12.537, 3.603], [1.396, 8.825, 8.964], [2.66, 0.543, 3.526], [3.309, 9.798, 10.048], [4.663, 6.77, 7.32], [1.925, 11.795, 7.066], [3.209, 0.012, 10.232]], "S": [[3.759, 2.271, 0.723], [5.073, 6.032, 3.935], [1.239, 13.021, 1.744], [0.825, 8.754, 0.052], [1.058, 7.516, 3.612], [10.146, 6.367, 9.489], [0.401, 2.952, 0.485], [6.153, 11.513, 5.736], [6.699, 10.337, 12.297], [11.561, 9.125, 11.53], [2.309, 5.504, 1.427], [0.313, 5.431, 9.316], [12.29, 7.273, 6.407], [6.287, 1.563, 5.525], [11.967, 1.437, 2.897], [11.887, 5.871, 12.781], [11.202, 8.021, 3.278], [1.923, 2.782, 3.601], [3.925, 9.19, 4.416], [9.501, 3.713, 11.999], [3.606, 10.273, 0.475], [8.31, 6.73, 2.446], [11.842, 0.407, 13.135], [9.488, 11.838, 1.082], [5.353, 7.363, 0.842], [6.874, 3.865, 1.707], [8.369, 7.334, 12.007], [6.447, 10.764, 2.556], [0.989, 10.489, 5.385], [8.889, 6.457, 5.947], [10.393, 10.394, 7.52], [7.102, 0.757, 2.329], [0.184, 2.378, 10.651], [3.216, 3.629, 6.223], [8.795, 9.556, 4.62], [12.63, 4.756, 3.89], [9.033, 12.71, 4.404]], "Si": [[9.285, 7.568, 4.127], [7.814, 3.702, 10.637], [13.249, 1.041, 1.226], [11.803, 11.928, 7.925], [11.02, 4.901, 11.023], [5.192, 3.809, 0.351], [12.577, 6.813, 4.346], [12.734, 0.388, 11.217], [7.991, 1.244, 4.242], [6.957, 5.314, 3.307], [1.992, 8.656, 5.14], [6.997, 9.488, 5.778], [12.165, 3.579, 9.393], [6.137, 11.724, 7.895], [5.14, 9.039, 12.916], [2.152, 3.377, 1.632], [3.305, 6.078, 11.288], [9.818, 8.226, 10.723], [8.136, 4.569, 5.213], [3.989, 5.815, 0.136], [5.331, 7.789, 5.217], [7.988, 12.21, 2.484], [12.968, 7.639, 12.151]]}}, "run_times": ["melt and quench on a learned NEP in LAMMPS, and an anneal on PET-MAD-S 1.6, 6 runs (100 atoms): 1,095 to 1,325 s each on 4 vCPUs (AMD EPYC).", "r²SCAN+rVV10 relaxation in VASP, 6 runs (100 atoms): 246 to 749 s each on 16 vCPUs (AMD EPYC, Intel Xeon).", "r²SCAN response to a field in VASP, 4 runs (100 atoms): 1,038 to 2,689 s each on 16 vCPUs (AMD EPYC, Intel Xeon).", "r²SCAN+rVV10 force constants in VASP, 4 runs (100 atoms): 375 to 799 s each on 16 vCPUs (AMD EPYC, Intel Xeon).", "r²SCAN+rVV10 elastic constants in VASP, 6 runs (100 atoms): 681 to 1,419 s each on 16 vCPUs (AMD EPYC).", "HSE06 levels in VASP, 4 runs (100 atoms): 96 to 146 s each on 16 vCPUs (AMD EPYC, Intel Xeon).", "r²SCAN optical spectrum in VASP, 4 runs (100 atoms): 305 to 348 s each on 16 vCPUs (Intel Xeon)."]}